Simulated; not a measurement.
{"formula": "BaCo4Sb12", "space_group": "Im-3", "property": "relaxed structure and formation energy", "method": {"name": "r²SCAN", "program": "dft", "known_error": "On magnetic metals in our tests, it missed measured formation enthalpies by 0.08 eV per atom and volumes by 2% on average. Its competing phases and elements may have used any of our builds. Put on one zero, their energies agreed within 0.13 meV per atom in nine of ten, but about one magnetic run in fifty ended in another state."}, "notes": ["A learned potential took the relaxation's first steps, and DFT finished it. No distortion of lower symmetry was looked for, except any that an order of spins or orbitals brings, so the crystal may be unstable against one.", "The values with spin–orbit coupling rest on a further run, with no atom moved and the spins started along c. All the others leave it out.", "The hull is built from a list of measured and predicted phases of these elements, in the same method. Most of those were relaxed by a learned potential and then loosely by DFT, which in a few left the potential's cell as it was.", "In our tests the cohesive energies of 22 transition metals missed by 0.4 eV per atom on average, and a compound carries its elements' errors in proportion.", "The states at the Fermi level are averaged over about 0.1 eV.", "Our list of phases has no other structure of this formula, so none was compared.", "r²SCAN puts the magnetic metals Cr, Fe and Co too low in energy beside many of their compounds, so one that has been made can seem unstable, most of all where that element is among its competing phases. In our tests, the formation energies of CoSb, Co₂P, Zr₂Co, HfCo₂, FeGe, FeSi and Cr₃Si lay about 0.1 to 0.2 eV per atom above measured ones, but those of Pt's alloys with Cr or Fe (CrPt₃, FePt, FePt₃ and Fe₃Pt) lay about as far below.", "r²SCAN can give a metal moments that are too large, or that the real one lacks, and can choose the wrong order."], "values": {"formation_energy_eV_per_atom": -0.233, "energy_above_hull_meV_per_atom": 39, "cohesive_energy_eV_per_atom": 3.26, "band_gap_eV": 0.0, "states_at_fermi_level_per_eV_per_atom": 0.32, "unenhanced_sommerfeld_coefficient_mJ_per_K2_per_mol_of_atoms": 0.76, "density_g_per_cm3": 7.8, "volume_Å3_per_atom": 22.97, "magnetic_order": "ferromagnetic", "kind_of_order_is_decided_in_this_method": true, "net_moment_μB_per_formula_unit": 2.0, "formation_energy_with_spin_orbit_eV_per_atom": -0.229, "band_gap_with_spin_orbit_eV": 0.0, "states_at_fermi_level_with_spin_orbit_per_eV_per_atom": 0.33, "dimensions_of_bonding": 3, "is_polar": false, "nearest_neighbours_Å": {"Co–Sb": 2.58, "Ba–Sb": 3.47}, "neighbours": {"Ba": "12 Sb at 3.47 Å", "Co": "6 Sb at 2.58 Å [octahedron, angles 84 to 96°]", "Sb": "2 Co at 2.58 Å (126° apart), 2 Sb at 2.94 and 2.98 Å and 1 Ba at 3.47 Å [4 more Sb at 3.44 Å]"}, "shortest_distances_of_other_pairs_Å": {"Ba–Co": 3.99}, "lowest_mixture_of_other_formulas": [{"formula": "CoSb3", "space_group": "Im-3", "share_of_atoms": 0.824, "formation_energy_eV_per_atom": -0.142, "structure_is_from": "the Materials Project"}, {"formula": "Ba2Sb3", "space_group": "P2_1/c", "share_of_atoms": 0.147, "formation_energy_eV_per_atom": -1.053, "structure_is_from": "the Materials Project"}, {"formula": "Co", "share_of_atoms": 0.029}], "energy_above_that_mixture_meV_per_atom": 39}, "structure": {"cell": {"a": 9.209}, "sites": [["Ba", "2a", 0, 0, 0], ["Co", "8c", 0.25, 0.25, 0.25], ["Sb", "24g", 0, 0.162, 0.3402]], "relaxed_in": "r²SCAN", "before_relaxation": {"source": "a calculated one from the Alexandria database", "space_group": "Im-3", "cell": {"a": 9.253}, "sites": [["Ba", "2a", 0, 0, 0], ["Co", "8c", 0.25, 0.25, 0.25], ["Sb", "24g", 0, 0.1636, 0.3393]]}}, "notes_on_the_results": {"notes": ["The formation energy is relative to bcc Ba, ferromagnetic fcc Co (lower in r²SCAN than its usual form) and rhombohedral Sb.", "The relaxed crystal is itself among the listed phases, one built by analogy with a form of BaFe₄Sb₁₂."]}, "run_times": {"relaxation_and_ground_state": ["The learned potential PET-OMat, first guess at the structure, which DFT may not use (17 atoms): 13 s on 4 vCPUs (AMD EPYC).", "r²SCAN single point, 4 runs (17 atoms): from 13 s (3×3×3 k-mesh, spin-polarised) to 33 s (108 k-points, spin-polarised, light settings) on 4 vCPUs (Intel Xeon), summing to 91 s.", "r²SCAN single point, 9 runs (spin-polarised): from 12 s (34 atoms, 54 k-points, light settings) to 4.2 min (68 atoms, 64 k-points, light settings) on 16 vCPUs, summing to 8.5 min.", "r²SCAN relaxation, 2 runs (spin-polarised): 29 s (17 atoms, 5×5×5 k-mesh, 5 steps) and 2.9 min (34 atoms, 128 k-points, 4 steps) on 16 vCPUs (Intel Xeon).", "r²SCAN single point with band energies, 2 runs (17 atoms, 256 k-points, spin-polarised): 33 s (bands at 43 k-points) and 44 s (bands at 19 k-points) on 16 vCPUs (Intel Xeon).", "r²SCAN single point with density of states (17 atoms, 4×4×4 k-mesh, 8×8×8 k-mesh for the density of states, spin-polarised): 17 s on 16 vCPUs (Intel Xeon).", "r²SCAN+SOC single point with density of states (17 atoms, 4×4×4 k-mesh, 8×8×8 k-mesh for the density of states): 3.3 min on 16 vCPUs (Intel Xeon).", "Together these used 4.6 vCPU-hours."]}}